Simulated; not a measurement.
{"formula": "Ti6NbGa5", "space_group": "Immm", "property": "magnetic moments under pressure", "method": {"name": "r²SCAN, from cells of slightly less and more volume with the shape and atoms relaxed, at 0 K", "program": "dft", "known_error": "In our tests of r²SCAN on three strongly magnetic metals, the net moment's fall with pressure was within 12% of the measured one in two of them, but three times too small in YFe₂, and in 29 crystals whose d ln m/d ln V was 1 or more, another meta-GGA found no magnetic order in half, and typically differed by a factor of two in the rest."}, "caution": "Some of these results are doubtful; see the notes after them.", "structure": {"cell": {"a": 4.538, "b": 6.088, "c": 13.779}, "sites": [["Ti", "4g", 0, 0.2634, 0], ["Ti", "8l", 0, 0.2469, 0.3286], ["Nb", "2b", 0, 0.5, 0.5], ["Ga", "2c", 0.5, 0.5, 0], ["Ga", "4i", 0, 0, 0.1521], ["Ga", "4j", 0.5, 0, 0.3331]], "relaxed_in": "r²SCAN", "starting_structure": "a calculated one from the Alexandria database"}, "values": {"log_moment_slope_with_log_volume": 7.04, "hydrostatic_bulk_modulus_GPa": 128}, "ground_state": {"method": "r²SCAN", "program": "dft", "energy_above_hull_meV_per_atom": 61, "magnetic_order": "ferromagnetic", "kind_of_order_is_decided_in_this_method": false}, "notes_on_the_results": {"notes": ["With 2% less and more volume (steps of 0.02 in ln V), and the shape and atoms relaxed, in the same magnetic order, the pressure changes by +2.68 and −2.45 GPa, which is a bulk modulus of 128 GPa. Each 1% of volume changes a by 0.27%, b by 0.42% and c by 0.31%.", "The integral of the spin density's size, which is 0.16 μB per atom, changes by −13.89% when squeezed and by +14.29% when stretched, so d ln m/d ln V is 7.04. The net moment changes by −0.197 and +0.195 μB per formula unit.", "In this method a strain lowers the structure's energy, so it is mechanically unstable, and these results are for it with its symmetry kept.", "The remaining notes are on the crystal's structure and ground state.", "The magnetic order is undecided, since the lowest states are too close to rank with confidence. DFT often gives a metal weak moments that the real one lacks, so this one's may not be real."]}, "run_times": {"this_property": ["r²SCAN relaxation in a fixed cell, 8 runs (12 atoms, 480 k-points, spin-polarised): from 25 s (1 step) to 1.9 min (4 steps) on 16 vCPUs (Intel Xeon), summing to 7.9 min."]}}